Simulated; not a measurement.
{"formula": "Tl2ReCl6", "space_group": "Fm-3m", "property": "band gap and magnetic moments under pressure", "method": {"name": "r²SCAN+rVV10, from cells of slightly less and more volume with the shape and atoms relaxed, at 0 K", "program": "dft", "known_error": "In our tests of r²SCAN on nine mostly stiff crystals without moments, the gap's dE/d ln V was on average 1.0 eV from the measured one and its dE/dP 7 meV per GPa, though a soft crystal's error per GPa can be many times that, and those tests say nothing of a magnet's slopes."}, "notes": ["The slopes leave out spin–orbit coupling, which can change them.", "The remaining notes are on the crystal's structure and ground state.", "Without a U, the gap in r²SCAN+rVV10 of a compound with moments on an open d shell can be several times too narrow.", "The magnetic orders were compared without spin–orbit coupling, which is strong on Re, and can change which is lowest.", "r²SCAN+rVV10 can choose the wrong magnetic order, or give one to a crystal that really has none."], "caution": "The crystal's structure or ground state is in some doubt; see the notes after the results.", "values": {"gap_slope_with_pressure_meV_per_GPa": -76.4, "gap_slope_with_log_volume_eV": 1.87, "least_direct_gap_slope_with_log_volume_eV": 1.23, "log_moment_slope_with_log_volume": 0.1, "hydrostatic_bulk_modulus_GPa": 24.5}, "structure": {"cell": {"a": 9.74}, "sites": [["Tl", "8c", 0.25, 0.25, 0.25], ["Re", "4a", 0, 0, 0], ["Cl", "24e", 0.2419, 0, 0]], "relaxed_in": "r²SCAN+rVV10", "starting_structure": "a calculated one, made by putting other elements into a structure from the Materials Project or the Crystallography Open Database and relaxing it with the learned potential PET-OMat"}, "ground_state": {"method": "r²SCAN+rVV10", "program": "dft", "energy_above_hull_meV_per_atom": 0, "band_gap_eV": 1.6, "band_gap_with_spin_orbit_eV": 1.52, "magnetic_order": "antiferromagnetic"}, "notes_on_the_results": {"notes": ["With 2% less and more volume (steps of 0.02 in ln V), and the shape and atoms relaxed, in the same magnetic order, the pressure changes by +0.52 and −0.46 GPa, which is a bulk modulus of 24.5 GPa.", "The r²SCAN+rVV10 gap changes by −39 meV when squeezed and by +36 meV when stretched, so dE/d ln V is 1.87 eV and dE/dP is −76.4 meV per GPa.", "The least direct gap changes by −26 meV when squeezed and by +24 meV when stretched, so its dE/d ln V is 1.23 eV and its dE/dP is −50.4 meV per GPa.", "The integral of the spin density's size, which is 0.35 μB per atom, changes by −0.21% when squeezed and by +0.19% when stretched, so d ln m/d ln V is 0.10.", "The remaining notes are on the crystal's structure and ground state.", "In its magnetic order, a distortion strains the crystal by up to 0.2%, which is averaged out in the structure that is given."]}, "run_times": {"this_property": ["r²SCAN+rVV10 relaxation in a fixed cell, 5 runs (18 atoms, 96 k-points, spin-polarised): from 11 s (1 step) to 41 s (3 steps) on 16 vCPUs (Intel Xeon), summing to 1.9 min.", "r²SCAN+rVV10 single point with band energies, 3 runs (18 atoms, 96 k-points, bands at 22 k-points, spin-polarised): 10 to 19 s each on 16 vCPUs (Intel Xeon), summing to 47 s.", "Together these used 43 vCPU-minutes."]}}